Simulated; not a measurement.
{"material": "amorphous B₆₆N₂₆C₈ at 3.087 g/cm³", "family": "covalent amorphous films", "design": {"base": "B", "second": "N", "second_percent": 26, "third": "C", "third_percent": 8, "fourth": null, "fourth_percent": 0, "packing": 100}, "nominal_atomic_percent": {"B": 66.0, "C": 8.0, "N": 26.0}, "method": "One cell of this glass, which learned potentials quenched from the melt and DFT then relaxed. One cell's values scatter about the glass's. Springs hindered gas molecules from forming while it was hot, and where there is Si they also hinder any O from bonding to C or H. The density is an input. So fast a quench leaves far more dangling bonds than a real film has, and the composition may really crystallise or unmix. VASP then calculated the cells in r²SCAN+rVV10 at one k-point, without spin. A cell counts as relaxed if no force is over 0.15 eV/Å. A learned potential proposes how the ions follow a strain or a field, and directions in which it slides are pinned. That can leave one cell's modulus a fifth too high. The moduli are Voigt's averages, an upper bound. Neighbours are counted within 0.4 Å of the sum of their covalent radii but not across four-membered rings, and their means are over the atoms other than hydrogen. The mean bond length averages each kind of bond's median, and leaves out bonds to hydrogen. The formation energy is from the elements' crystals and molecules, whose runs had their own cutoff and k-meshes, with no correction. The electrons' responses are plain r²SCAN's. The spectrum is of independent electrons on a finer mesh, with the empty bands raised by HSE06's shift. The index is at 633 nm, from ε∞ in a finite field, with that spectrum's dispersion. A defect's absorption can pull a cell's index below √ε∞.", "check_against_measurements": {"summary": "Against measurements on deposited films, at their measured densities, this method's mean error, and its root-mean-square error in a change, were: Young's modulus 15% high and 31% (9 cases, and 4 with no value); index 31% high and 76% (10 cases, and 7 with no value); dielectric constant κ 4% low and 23% (13 cases, and 1 with no value). Over amorphous materials of all sorts, they were 1% high and 2% for 50 bond lengths, and 1% high and 13% for 53 coordination numbers. The index did no better than predicting no change. No formation energy or thermal conductivity was compared.", "properties": {"Young's modulus": {"bar": "missed, with an error in a change of 31%, against a bar of 22% and 143% for predicting no change", "least_change_taken_as_resolved": "37%"}, "dielectric constant κ": {"bar": "missed, with an error in a change of 23%, against a bar of 15% and 40% for predicting no change", "least_change_taken_as_resolved": "27%"}, "mean bond length": {"bar": "missed, with an error in a change of 2.7% among films, against a bar of 2% and 22% for predicting no change", "least_change_taken_as_resolved": "4%"}, "mean coordination number": {"bar": "missed, with an error in a change of 13% (15% among films), against a bar of 10% and 69% for predicting no change", "least_change_taken_as_resolved": "17%"}}, "failed": {"refractive index": "an error in a change of 76%, against a bar of 3.5% and 18% for predicting no change"}}, "atoms_in_the_cell": {"B": 66, "C": 8, "N": 26}, "density_g_per_cm3": 3.087, "youngs_modulus_gpa": 582.594, "mean_coordination": 4.66, "mean_bond_length_angstrom": 1.644, "formation_energy_ev_per_atom": -0.221, "pressure_gpa": 19.152, "bulk_modulus_gpa": 325.126, "shear_modulus_gpa": 242.475, "hse06_gap_between_levels_at_gamma_ev": 1.085, "failures": ["It gave no response to a field. Its ε∞ was very uneven or far too large, as a level in the gap can make it, and is left out."], "structure_from_the_learned_potential": {"cubic_cell_side_angstrom": 8.579, "positions_angstrom": {"B": [[1.578, 7.813, 7.761], [3.006, 0.736, 5.971], [2.18, 7.953, 0.762], [1.358, 3.409, 8.351], [2.629, 2.17, 7.299], [3.548, 4.545, 2.85], [6.22, 1.937, 0.704], [7.825, 4.928, 0.915], [0.089, 7.181, 7.103], [0.108, 7.666, 2.094], [4.246, 2.491, 7.669], [1.566, 2.929, 2.963], [8.333, 4.162, 2.267], [1.01, 6.454, 4.107], [0.461, 8.237, 4.336], [0.135, 0.921, 8.412], [8.35, 1.42, 6.807], [6.687, 3.347, 8.312], [2.053, 4.53, 0.813], [2.517, 7.089, 2.173], [2.115, 1.972, 4.235], [5.215, 8.519, 6.587], [5.509, 8.468, 8.475], [0.761, 5.413, 1.573], [1.386, 0.709, 5.328], [7.217, 6.524, 0.977], [7.306, 1.227, 5.531], [1.75, 1.686, 0.08], [8.562, 4.709, 5.882], [8.487, 8.567, 5.93], [3.026, 2.177, 1.974], [6.966, 6.079, 3.404], [7.613, 2.099, 8.223], [2.166, 7.985, 4.605], [3.15, 7.329, 7.574], [1.703, 4.002, 4.465], [1.981, 6.077, 6.59], [8.265, 3.647, 8.487], [1.459, 0.858, 7.107], [6.084, 8.263, 2.315], [0.475, 2.237, 5.404], [5.585, 2.183, 2.599], [1.829, 0.776, 2.71], [8.003, 1.574, 2.924], [0.377, 2.356, 0.737], [7.051, 3.513, 4.364], [6.108, 3.739, 6.736], [3.582, 6.025, 4.778], [4.9, 2.244, 5.028], [0.235, 7.898, 0.27], [5.167, 4.224, 2.926], [4.138, 0.727, 1.103], [6.002, 5.536, 5.114], [5.968, 8.093, 4.714], [5.145, 6.105, 7.316], [4.497, 6.533, 3.504], [3.297, 4.879, 8.347], [3.907, 4.375, 5.83], [5.598, 4.538, 8.135], [6.064, 5.31, 0.948], [0.622, 5.048, 8.442], [8.159, 7.163, 5.26], [5.445, 3.676, 1.061], [4.626, 6.475, 1.109], [7.3, 7.397, 8.115], [3.975, 0.51, 3.551]], "C": [[2.484, 0.9, 1.142], [5.004, 1.331, 8.488], [0.392, 5.057, 4.393], [5.996, 7.479, 7.373], [0.508, 5.682, 7.003], [2.588, 3.642, 2.048], [3.562, 1.54, 4.733], [1.955, 3.487, 6.872]], "N": [[0.35, 0.34, 2.96], [5.057, 7.971, 1.21], [5.886, 0.818, 5.512], [4.285, 1.535, 2.415], [5.13, 8.046, 3.576], [7.84, 2.161, 4.437], [1.032, 3.529, 5.814], [4.84, 3.115, 6.256], [2.805, 4.675, 6.857], [6.965, 4.327, 5.684], [0.216, 2.699, 2.227], [4.734, 5.67, 5.889], [1.104, 6.569, 2.535], [4.355, 3.778, 8.561], [3.984, 6.27, 8.281], [6.828, 6.837, 4.844], [3.801, 8.296, 6.627], [7.828, 4.703, 3.549], [3.702, 6.12, 2.29], [5.633, 5.498, 3.578], [2.732, 8.267, 3.255], [3.164, 4.536, 4.446], [2.262, 6.627, 5.15], [5.694, 3.034, 3.82], [7.231, 7.167, 2.338], [6.654, 1.221, 2.187]]}}, "structure_relaxed_by_dft": {"cubic_cell_side_angstrom": 8.579, "positions_angstrom": {"B": [[1.636, 7.794, 7.79], [3.041, 0.699, 5.941], [2.234, 7.976, 0.779], [1.289, 3.435, 8.316], [2.627, 2.146, 7.242], [3.553, 4.565, 2.828], [6.183, 1.954, 0.718], [7.82, 4.972, 0.923], [0.082, 7.185, 7.136], [0.108, 7.665, 2.058], [4.223, 2.479, 7.625], [1.567, 2.878, 2.962], [8.298, 4.136, 2.231], [1.019, 6.457, 4.094], [0.427, 8.293, 4.369], [0.143, 0.901, 8.416], [8.39, 1.36, 6.808], [6.666, 3.221, 8.109], [2.004, 4.547, 0.79], [2.53, 7.108, 2.177], [2.156, 2.007, 4.253], [5.267, 8.531, 6.612], [5.525, 8.453, 8.465], [0.758, 5.457, 1.554], [1.389, 0.734, 5.361], [7.023, 6.482, 1.055], [7.296, 1.327, 5.554], [1.759, 1.691, 0.046], [8.518, 4.703, 5.844], [8.505, 8.521, 5.978], [3.036, 2.212, 1.948], [6.955, 6.08, 3.424], [7.652, 2.082, 8.277], [2.213, 8.031, 4.667], [3.201, 7.305, 7.563], [1.717, 4.02, 4.458], [1.946, 6.115, 6.608], [8.199, 3.648, 8.54], [1.508, 0.799, 7.11], [6.083, 8.275, 2.326], [0.451, 2.259, 5.39], [5.579, 2.201, 2.55], [1.82, 0.786, 2.69], [7.992, 1.576, 2.917], [0.395, 2.363, 0.742], [7.044, 3.524, 4.33], [6.11, 3.652, 6.659], [3.561, 6.063, 4.793], [4.889, 2.276, 5.01], [0.269, 7.893, 0.292], [5.159, 4.248, 2.973], [4.126, 0.723, 1.094], [5.993, 5.531, 5.136], [5.975, 8.091, 4.736], [5.196, 6.051, 7.359], [4.484, 6.566, 3.528], [3.296, 4.872, 8.335], [3.899, 4.405, 5.844], [5.641, 4.508, 8.144], [6.045, 5.19, 1.07], [0.58, 5.024, 8.41], [8.213, 7.1, 5.23], [5.365, 3.637, 1.066], [4.637, 6.485, 1.125], [7.299, 7.282, 8.211], [3.974, 0.537, 3.54]], "C": [[2.46, 0.923, 1.149], [4.991, 1.32, 8.454], [0.38, 5.07, 4.363], [6.049, 7.459, 7.37], [0.436, 5.683, 6.965], [2.562, 3.666, 2.043], [3.583, 1.552, 4.722], [1.928, 3.487, 6.875]], "N": [[0.346, 0.346, 2.967], [5.064, 7.982, 1.21], [5.912, 0.84, 5.52], [4.274, 1.541, 2.396], [5.132, 8.058, 3.594], [7.835, 2.178, 4.421], [1.007, 3.543, 5.795], [4.796, 3.137, 6.233], [2.773, 4.699, 6.867], [6.943, 4.327, 5.639], [0.227, 2.69, 2.245], [4.743, 5.681, 5.919], [1.117, 6.579, 2.548], [4.326, 3.751, 8.548], [4.01, 6.251, 8.301], [6.854, 6.835, 4.865], [3.853, 8.245, 6.594], [7.807, 4.697, 3.506], [3.708, 6.137, 2.293], [5.615, 5.519, 3.613], [2.71, 8.301, 3.274], [3.162, 4.557, 4.45], [2.234, 6.654, 5.162], [5.697, 3.049, 3.787], [7.216, 7.173, 2.36], [6.649, 1.213, 2.186]]}}, "run_times": ["melt and quenches on learned NEPs in LAMMPS, and an anneal on PET-MAD-S 1.6, 6 runs (100 atoms): 6,121 to 6,726 s each on 4 vCPUs (AMD EPYC).", "r²SCAN+rVV10 relaxation in VASP, 6 runs (100 atoms): 322 to 1,112 s each on 16 vCPUs (AMD EPYC, Intel Xeon).", "r²SCAN response to a field in VASP, 3 runs (100 atoms): 793 to 1,273 s each on 16 vCPUs (AMD EPYC).", "r²SCAN+rVV10 force constants in VASP (100 atoms): 490 s on 16 vCPUs (AMD EPYC).", "r²SCAN+rVV10 elastic constants in VASP, 5 runs (100 atoms): 513 to 1,075 s each on 16 vCPUs (AMD EPYC).", "HSE06 levels in VASP, 4 runs (100 atoms): 41 to 59 s each on 16 vCPUs (AMD EPYC).", "r²SCAN optical spectrum in VASP, 4 runs (100 atoms): 138 to 174 s each on 16 vCPUs (AMD EPYC, Intel Xeon).", "a step, with no result: 1,187 s on 16 vCPUs (Intel Xeon).", "r²SCAN+rVV10 force constants in VASP, with no result, 2 runs: 193 to 269 s each on 16 vCPUs (AMD EPYC, Intel Xeon).", "r²SCAN+rVV10 elastic constants in VASP, with no result: 173 s on 16 vCPUs (Intel Xeon).", "r²SCAN response to a field in VASP, with no result: 3,927 s on 16 vCPUs (AMD EPYC)."]}